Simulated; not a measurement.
{"material": "amorphous Si₄O₅N₂", "defect": "O in place of N", "method": "These results are calculated by density functional theory, in the hybrid HSE06 unless a key names another functional. The film is modelled by 6 periodic cells, with no surface, which were chosen from 32 for a low energy, a wide gap and few dangling bonds. First learned NEP potentials quenched them from the melt at about 4 K/ps and a chosen density, with springs against gas molecules, and the learned PET-MAD-S 1.6 annealed those. r²SCAN then aged each by keeping whichever of over 100 local disturbances lowered it, and r²SCAN+rVV10 relaxed it to zero stress. Plain r²SCAN then relaxed its atoms once more. Each site is a random N atom of a cell. The film only relaxes about the defect, and isn't melted or annealed with it, so an impurity that was there during growth may be bonded otherwise. Our plane-wave PAW DFT code relaxed each charge at fixed volume and spin, first in r²SCAN (500 eV) from distorted starts and from the neighbouring charges' structures, and then in HSE06 (450 eV) from the best of those, at the k-point (¼, ¼, ¼), with Γ too for the band edges. Spin–orbit coupling and zero-point motion are left out. Charged cells have Kumagai and Oba's correction, and vertical levels that of Gake et al., both in our own code, with the film's dielectric constants from perturbation theory in r²SCAN, at Γ in one to three of its cells.", "known_error": "In our tests, mostly on vacancies, H and main-group guests in oxides and nitrides, a site's thermodynamic level in HSE06 moved by 0.05 eV in VASP at the same structures (root mean square), by 0.2 in a cell four times as large, and by 0.2 with 60% more starts, which moved a mean of six sites by 0.1. Most hardly moved, and a few by 1 eV or more. Those starts moved HSE06's vertical levels by 0.4 eV, and formation energies in both HSE06 and r²SCAN by 0.2, apart from two sites in Si₃N₄. Where we compared them, HSE06's gaps of such cells lay from about 1.5 eV under measured ones (SiO₂ and AlN) to about 1 over (Nb₂O₅), so whether a level near an edge is in a real film's gap isn't settled.", "check_against_measurements": "We found no measured level of an identified defect in an amorphous nitride. In HSE06, eleven vertical levels in amorphous oxides were 0.9 eV from measured absorption, photoemission and detrapping energies (root mean square), which misses our bar of 0.6, though an absorption also has the attraction that these leave out. The error in a change was 1.2 eV, against 2.1 for predicting none. HSE06's thermodynamic levels in two silicate glasses failed against redox potentials in melts: under 80% of pairs were in order, and changes were worse than predicting none. A melt compensates each charge and these cells don't, and the errors follow the defect's charge, by about 1 eV for each unit.", "warnings": ["Some of these results are doubtful; see the notes after them."], "definitions": "A level is the Fermi level at which two relaxed charges are equal in energy, whatever barrier lies between them. A vertical level keeps the atoms of its first charge, and has no attraction between electron and hole. Each method's edges are its own highest filled and lowest empty levels of the same cell with nothing added. They can be tail states, and they and the film's own traps can lie on the miscoordinated atoms that a fast quench leaves. U is the level at which a charge gains an electron less that at which it loses one. It is given only at sites where every carrier is on or beside the defect, so its mean needn't be the difference of the mean levels. A carrier counts as spread if under about half of it lies in a sphere of 15 atoms' volume. So small a cell can't hold a shallow, hydrogen-like state. A state with no unpaired electron is spin-restricted. Each method has its own state of each charge, which is the lowest that it found, except that one with a spread carrier has to be 0.7 eV lower to count, and one with a carrier trapped elsewhere 0.5 eV. Charges that weren't tried can be lower, as the film itself can trap further carriers. A bond is any contact within 0.45 Å of the covalent radii's sum that no third atom bridges at over 80°. Formation energies have the Fermi level at the method's own valence edge, and exchange atoms with O₂ molecules and N₂ molecules. They leave out what the glass itself gained, where undoing the defect shows a gain. An atom's spin or share is that in its Voronoi cell.", "charges_tried": ["+1", "0", "−1"], "site": "4 of 6", "place_angstrom": [-0.2, 3.01, 0.3], "bonds_of_the_N_that_was_there_in_r2scan": "Si at 1.73, Si at 1.76, Si at 1.76 Å", "the_host_cells_atoms_by_number_of_bonds_in_r2scan": {"N": {"3": 20}, "O": {"2": 50}, "Si": {"4": 40}}, "structure_before_relaxing_made_from_the_r2scan_host": {"lattice_angstrom": [[11.634, 0.081, 0.13], [0.072, 10.887, 0.218], [0.131, 0.229, 11.407]], "positions_angstrom": {"N1": [5.5, 7.4, 11.11], "N2": [5.78, 10.94, 4.86], "N3": [0.69, 7.97, 0.64], "N4": [2.12, 9.98, 9.23], "N5": [9.8, 7.62, 12.07], "N6": [10.91, 5.09, 2.33], "N7": [3.94, 0.5, 9.6], "N8": [4.57, 8.75, 9.26], "N9": [9.28, 4.69, 0.34], "N10": [4.95, 4.87, 10.03], "N11": [6.13, 4.45, 7.3], "N12": [11.59, 7.49, 3.46], "N13": [0.51, 0.34, 4.69], "N14": [11.84, 6.14, 11.01], "N15": [1.89, 5.86, 1.93], "N16": [7.74, 4.02, 9.64], "N17": [2.92, 6.78, 10.64], "N18": [6.68, 0.52, 10.71], "N19": [10.61, 3.16, 5.19], "O20": [3.92, 6.02, 3.93], "O21": [7.98, 4.08, 4.97], "O22": [8.92, 4.46, 7.3], "O23": [6.73, 4.95, 0.52], "O24": [9.63, 2.28, 8.35], "O25": [8.79, 9.92, 0.2], "O26": [10.57, 6.12, 5.68], "O27": [1.85, 9.17, 4.85], "O28": [2.54, 2.8, 7.56], "O29": [9.46, 2.97, 2.76], "O30": [3.2, 11.35, 3.69], "O31": [6.92, 0.56, 2.13], "O32": [2.06, 4.56, 9.42], "O33": [8.93, 7.74, 4.4], "O34": [6.54, 7.03, 8.44], "O35": [5.43, 2.13, 3.46], "O36": [8.08, 1.61, 4.38], "O37": [3.67, 5.8, 7.96], "O38": [4.35, 5.2, 1.32], "O39": [0.36, 2.37, 2.86], "O40": [11.3, 8.68, 9.73], "O41": [5.16, 6.63, 6.15], "O42": [5.59, 2.44, 9.02], "O43": [0.9, 9.08, 7.18], "O44": [1.57, 0.88, 11.17], "O45": [10.46, 4.46, 9.43], "O46": [3.73, 4.32, 5.83], "O47": [0.88, 5.04, 4.41], "O48": [5.04, 1.81, 0.3], "O49": [1.63, 2.74, 5.1], "O50": [3.3, 9.46, 11.58], "O51": [7.85, 8.63, 2.26], "O52": [4.09, 7.69, 2.33], "O53": [0.49, 4.34, 7.08], "O54": [3.92, 1.74, 5.64], "O55": [10.64, 1.11, 10.55], "O56": [4.25, 10.2, 7.05], "O57": [8.82, 10.91, 9.17], "O58": [4.41, 8.71, 4.84], "O59": [7.68, 6.39, 6.2], "O60": [1.29, 9.88, 2.48], "O61": [11.31, 11.01, 8.44], "O62": [7.36, 8.97, 9.81], "O63": [6.49, 8.84, 6.5], "O64": [10.79, 8.93, 5.56], "O65": [0.68, 2.49, 9.22], "O66": [7.64, 2.49, 0.63], "O67": [10.43, 9.51, 2.14], "O68": [8.31, 6.04, 2.57], "O69": [6.32, 7.25, 3.83], "Si70": [7.95, 4.17, 11.35], "Si71": [6.58, 1.28, 0.72], "Si72": [6.5, 7.27, 6.83], "Si73": [11.42, 4.7, 5.72], "Si74": [4.72, 7.48, 3.86], "Si75": [5.26, 1.36, 10.18], "Si76": [3.51, 6.12, 2.35], "Si77": [9.15, 8.89, 1.35], "Si78": [1.83, 10.48, 3.87], "Si79": [2.94, 2.93, 6.01], "Si80": [4.4, 1.12, 4.25], "Si81": [6.09, 8.05, 9.62], "Si82": [3.78, 10.1, 8.61], "Si83": [0.57, 9.61, 8.66], "Si84": [5.26, 9.67, 5.84], "Si85": [7.92, 10.36, 10.37], "Si86": [3.96, 8.17, 10.79], "Si87": [9.54, 5.86, 1.53], "Si88": [7.63, 4.78, 6.4], "Si89": [11.87, 8.76, 2.27], "Si90": [5.44, 5.73, 11.47], "Si91": [0.53, 9.64, 5.71], "Si92": [7.81, 7.39, 3.3], "Si93": [6.11, 3.98, 9.0], "Si94": [10.92, 4.71, 10.96], "Si95": [0.54, 5.82, 3.02], "Si96": [-0.7, 3.27, 1.98], "Si97": [10.08, 0.9, 9.03], "Si98": [10.47, 7.53, 4.8], "Si99": [3.39, 5.48, 9.53], "Si100": [2.67, 10.72, 10.69], "Si101": [0.36, 1.9, 10.71], "Si102": [11.21, 7.77, 11.09], "Si103": [0.3, 2.05, 4.48], "Si104": [6.72, 1.08, 3.67], "Si105": [1.36, 3.61, 8.29], "Si106": [9.04, 2.97, 4.35], "Si107": [9.17, 3.78, 8.72], "Si108": [1.47, 6.44, 0.34], "Si109": [4.63, 5.24, 6.79], "O110": [-0.2, 3.01, 0.3]}}, "gap_in_hse06_ev": 5.61, "gap_in_r2scan_ev": 4.63, "levels": [{"charges": "+1/0", "above_valence_edge_in_hse06_ev": 3.45, "below_conduction_edge_in_hse06_ev": 2.16, "above_valence_edge_in_r2scan_ev": 2.71, "notes_on_hse06": ["Here the spin changes on the atoms beside the O, and hardly on the O itself."]}, {"charges": "0/−1", "above_valence_edge_in_hse06_ev": 4.26, "below_conduction_edge_in_hse06_ev": 1.35, "above_valence_edge_in_r2scan_ev": 3.68, "notes_on_hse06": ["Here the spin changes on the atoms beside the O, and hardly on the O itself."]}], "vertical_levels": [{"from_charge": "0", "to_charge": "+1", "above_valence_edge_in_hse06_ev": 1.37, "below_conduction_edge_in_hse06_ev": 4.24}, {"from_charge": "0", "to_charge": "−1", "above_valence_edge_in_hse06_ev": 6.02, "below_conduction_edge_in_hse06_ev": -0.41, "notes_on_hse06": ["Here it lies within the conduction band."]}, {"from_charge": "−1", "to_charge": "0", "above_valence_edge_in_hse06_ev": 1.84, "below_conduction_edge_in_hse06_ev": 3.76}], "u_by_charge_in_hse06_ev": {"0": 0.81}, "states_in_hse06": [{"charge": "+1", "unpaired_electrons": 0, "lowest_of_the_charges_tried_at_fermi_levels": "below 3.45 eV", "formation_energy_in_hse06_ev": -3.65, "formation_energy_in_r2scan_ev": -2.96, "correction_included_in_hse06_ev": 0.34, "bonds_of_the_added_O": "Si at 1.76, Si at 1.81, Si at 1.87 Å", "other_minima": [{"uncorrected_energy_over_this_in_hse06_ev": 0.06, "unpaired_electrons": 0}], "unpaired_electrons_tried_in_either_method": [0], "starts": {"HSE06": 2, "r²SCAN": 9}, "largest_force_ev_per_angstrom": 0.031, "relaxed_positions_of_atoms_that_moved_over_0.15_angstrom": {"O55": [10.56, 1.26, 10.61], "O61": [11.32, 11.03, 8.6]}}, {"charge": "0", "unpaired_electrons": 1, "carriers": "on or beside the defect", "lowest_of_the_charges_tried_at_fermi_levels": "above 3.45 eV and below 4.26 eV", "formation_energy_in_hse06_ev": -0.2, "formation_energy_in_r2scan_ev": -0.25, "bonds_of_the_added_O": "Si at 1.63, Si at 1.65 Å", "atoms_with_most_spin": [{"atom": "Si96", "spin": 0.62, "from_the_added_atom_angstrom": 2.6, "bonds": "O at 1.64, O at 1.66, N at 1.78 Å"}], "other_minima": [{"uncorrected_energy_over_this_in_hse06_ev": -0.37, "unpaired_electrons": 1, "carriers": "some trapped elsewhere in the film"}], "unpaired_electrons_tried_in_either_method": [1], "starts": {"HSE06": 2, "r²SCAN": 16}, "largest_force_ev_per_angstrom": 0.029, "relaxed_positions_of_atoms_that_moved_over_0.15_angstrom": {"N19": [10.57, 3.15, 5.33], "O21": [7.84, 4.01, 5.16], "O22": [8.9, 4.6, 7.37], "O28": [2.7, 2.92, 7.53], "O29": [9.19, 3.16, 3.03], "O36": [8.05, 1.54, 4.56], "O39": [0.18, 2.37, 2.97], "O55": [10.64, 1.31, 10.49], "O65": [0.74, 2.38, 8.93], "Si96": [-0.99, 3.21, 2.15], "Si101": [0.46, 1.95, 10.46], "Si106": [8.94, 2.96, 4.6], "O110": [0.2, 3.14, -0.16]}}, {"charge": "−1", "unpaired_electrons": 0, "carriers": "on or beside the defect", "lowest_of_the_charges_tried_at_fermi_levels": "above 4.26 eV", "formation_energy_in_hse06_ev": 4.06, "formation_energy_in_r2scan_ev": 3.42, "correction_included_in_hse06_ev": 0.33, "bonds_of_the_added_O": "Si at 1.58, Si at 1.72 Å", "shortest_new_or_shortened_unbridged_contacts_between_the_films_cations": ["Si94–Si96 at 2.37 Å"], "other_minima": [{"uncorrected_energy_over_this_in_hse06_ev": -0.41, "unpaired_electrons": 0, "carriers": "some trapped elsewhere in the film"}], "unpaired_electrons_tried_in_either_method": [0, 2], "starts": {"HSE06": 2, "r²SCAN": 19}, "largest_force_ev_per_angstrom": 0.028, "relaxed_positions_of_atoms_that_moved_over_0.15_angstrom": {"N6": [10.72, 5.28, 2.52], "N14": [11.8, 6.02, 11.17], "O21": [7.96, 4.04, 5.2], "O22": [8.99, 4.59, 7.51], "O23": [6.61, 4.81, 0.58], "O28": [2.67, 2.98, 7.43], "O29": [9.25, 3.15, 2.92], "O39": [0.19, 2.51, 2.85], "O40": [11.37, 8.51, 9.69], "O44": [1.57, 0.75, 11.0], "O45": [10.47, 4.11, 9.72], "O46": [3.93, 4.31, 5.72], "O55": [10.69, 1.27, 10.44], "O65": [0.79, 2.24, 8.79], "O68": [8.14, 6.16, 2.47], "O69": [6.3, 7.42, 3.83], "Si79": [3.0, 3.0, 5.88], "Si88": [7.69, 4.83, 6.59], "Si94": [11.01, 4.42, 11.31], "Si96": [-0.95, 3.45, 2.03], "Si101": [0.54, 1.86, 10.35], "Si106": [8.99, 3.0, 4.5], "O110": [0.56, 3.0, -0.28]}}], "notes_on_the_results": {"warnings": ["HSE06 often shares a hole between two O in silica, as at five of our six sites of Al there, where spin resonance finds it on one.", "In Si₃N₄, in both HSE06 and r²SCAN, a longer search lowered a few sites of defects in place of N by 2 eV or more, as the network rebonded about them, so these formation energies are the least settled."]}}